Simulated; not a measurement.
{"formula": "K2AuTaSe4", "space_group": "Fddd", "property": "electric field gradients and quadrupole couplings", "method": {"name": "r²SCAN+rVV10", "program": "dft", "known_error": "These runs use's own PAW data, which differ from the ground state's."}, "notes": ["The gradients are for atoms at rest. Vzz is the tensor's principal value of largest size. A coupling is the size of eQVzz/h, for the isotope's tabulated quadrupole moment Q (Stone, IAEA, INDC(NDS)-0833, 2021).", "Spin–orbit coupling is left out, which can move the gradients at and beside Au and Ta. In our tests it moved some heavy elements' by next to nothing, and Bi's in Bi₂Se₃ by over half.", "The remaining notes are on the crystal's structure and ground state.", "The gap in r²SCAN+rVV10 is typically 20 to 30% too narrow, by our tests."], "structure": {"origin_choice": 2, "cell": {"a": 5.933, "b": 13.489, "c": 23.48}, "sites": [["K", "16g", 0.125, 0.125, 0.4423], ["Au", "8a", 0.125, 0.125, 0.125], ["Ta", "8b", 0.125, 0.125, 0.625], ["Se", "32h", 0.0965, 0.2676, 0.9356]], "relaxed_in": "r²SCAN+rVV10", "starting_structure": "a guess, made by putting other elements into another crystal's structure, and relaxing or resizing it with learned potentials"}, "values": {"sites": {"K": {"Vzz_1e21_V_per_m2": 0.49, "asymmetry": 0.27, "isotope": "39K", "quadrupole_coupling_size_MHz": 0.708, "highest_NQR_line_MHz": 0.358}, "Au": {"Vzz_1e21_V_per_m2": -13.4, "asymmetry": 0.12, "Vzz_axis": "along a", "isotope": "197Au", "quadrupole_coupling_size_MHz": 178, "highest_NQR_line_MHz": 89.0}, "Ta": {"Vzz_1e21_V_per_m2": 4.39, "asymmetry": 0.54, "isotope": "181Ta", "quadrupole_coupling_size_MHz": 337, "highest_NQR_line_MHz": 70.0}, "Se": {"Vzz_1e21_V_per_m2": 17.5, "asymmetry": 0.31}}}, "ground_state": {"method": "r²SCAN+rVV10", "program": "dft", "energy_above_hull_meV_per_atom": 2, "magnetic_order": "none"}, "notes_on_the_results": {"notes": ["By Löwdin's projections in the DFT code, Au's d orbitals hold 9.71 electrons, and dxy + dx²−y² − (dxz + dyz)/2 − dz² is +0.06, with z along the axis of Vzz. These counts move charge from anions to cations, so they compare only between sites with like neighbours, and to about 0.03 electron. A positive imbalance makes Vzz more positive, but uneven p orbitals, which aren't counted, often outweigh it.", "The gradient at Au is less sure than the known error says. Those of linear gold(I) were 11 to 38% too small, and those of square-planar gold(III) up to 1.9 mm/s off, most of all where the measured one is near zero."]}, "run_times": {"this_property": ["r²SCAN+rVV10 single point with electric field gradients (16 atoms, 120 k-points): 74 s on 4 vCPUs (Intel Xeon).", "r²SCAN+rVV10 single point (16 atoms, 120 k-points): 28 s on 16 vCPUs (Intel Xeon).", "Together these used 12 vCPU-minutes."]}}